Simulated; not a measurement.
{"formula": "Y2C", "space_group": "R-3m", "property": "phonon-limited electrical resistivity", "method": {"name": "An attempt at harmonic phonons and their coupling to each spin's electrons by linear response in PBEsol, without spin–orbit coupling, and then at the Boltzmann equation with the spins held as they came out, whose result our own script scales to the converged plasma energies", "program": "dft"}, "notes": ["Magnons and disorder of the spins are left out. They add to the resistivity and mix the two spins' currents, the more so the nearer the ordering temperature is, which isn't calculated here.", "The second relaxation and the linear response have no dispersion forces.", "These numbers are for spins that are held in order, which can itself make directions differ. If the real crystal orders only below 300 K, or not at all, then at 300 K its current isn't polarised, and any disordered moments may scatter more than the phonons do.", "It's in PBEsol since the DFT code's linear response in r²SCAN doesn't take magnets."], "caution": "Some of these results are doubtful; see the notes after them.", "values": {"resistivity_300K_microohm_cm": null}, "structure": {"cell": {"a": 3.609, "c": 18.311}, "sites": [["Y", "6c", 0, 0, 0.2601], ["C", "3a", 0, 0, 0]], "relaxed_in": "r²SCAN+rVV10", "starting_structure": "a measured one from the Crystallography Open Database"}, "ground_state": {"method": "r²SCAN+rVV10", "program": "dft", "energy_above_hull_meV_per_atom": 0, "magnetic_order": "ferromagnetic"}, "notes_on_the_results": {"notes": ["No value is given. Its moments change by 100% with the smearing and k-points of the linear response, so they are too fragile for it.", "The run's numbers follow all the same. They may be far off.", "The DFT code relaxed the crystal again in PBEsol, starting from the ground state's magnetic order, where its volume is 2.8% smaller. The moments within its atoms' spheres are 76% above the ground state's, and its net moment is 0.38 μB per formula unit, against the ground state's 0.29. Linear response gave its harmonic phonons and their coupling to each spin's electrons, on a mesh that stands for a supercell 12 Å wide.", "With the spins held as they came out, the Boltzmann equation gives a perfect crystal 50.3 μΩ cm from phonons at 300 K, as the inverse of its mean conductivity. It is 39.7 in the plane of a and b, and 109 along c. The mean free path, weighted by the current, is 4.01 nm.", "Carriers, in PBEsol: those of each spin have a plasma energy of 1.85 eV and 0.59 states per eV per atom, with λ = 0.29 and λ_tr = 0.33. λ_tr counts each collision by how much it turns the current.", "The two spins conduct alike along every direction, so the current isn't polarised.", "By Drude's formula, the resistivity is scaled from the plasma energies on the Fermi surface's mesh to the converged ones. On half as many points along each axis of that mesh, it differs by up to 7%. For any spin that carries much of the current, the full mesh's density of states is within 3% of the converged one. The phonons' own mesh wasn't refined. The phonons were calculated directly at none of the wavevectors that would double the primitive cell, so an instability there could be missed.", "The remaining notes are on the crystal's structure and ground state.", "Learned potentials relaxed some other structures of this formula and put them higher, and DFT didn't calculate them, so one may still be lower.", "DFT often gives a metal weak moments that the real one lacks, so this one's may not be real."], "on_the_method": {"known_error": "It leaves out magnons and disorder of the spins, and in our tests it gave 0.24 to 0.79 times the measured resistivities of seven magnets that are ordered at 300 K, and Fe's current a polarisation of 21%, against 77% measured in a film (arXiv:2412.20531). Those runs had passed the checks that this one failed."}}, "run_times": {"this_property": ["PBEsol single point (3 atoms, 196 k-points, spin-polarised): 4 s on 4 vCPUs (AMD EPYC).", "PBEsol relaxation (3 atoms, 500 k-points, spin-polarised, 5 steps): 8 s on 4 vCPUs (AMD EPYC).", "PBEsol relaxation (3 atoms, 4,000 k-points, spin-polarised, 4 steps): 12 s on 16 vCPUs (AMD EPYC).", "PBEsol DFPT electron–phonon coupling with its ground state and Boltzmann resistivity (3 atoms, 675 k-points, 25-point q-mesh, 12,800-point fine k- and q-mesh, spin-polarised): 14 min on 16 vCPUs (AMD EPYC).", "Together these used 3.8 vCPU-hours."]}}